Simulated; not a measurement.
{"formula": "YSi", "space_group": "Cmcm", "property": "core-level shift in X-ray photoemission", "of": {"line": "Si 2p", "reference": "silicon, in space group 227"}, "method": {"name": "r²SCAN without spin–orbit coupling, with a core electron lifted to the Fermi level on one atom in a supercell of 48 atoms, and the valence electrons relaxed (ΔSCF). Our own script subtracts the reference crystal's result", "program": "VASP 6.6.1, with our DFT code and pydefect 0.10.1 for a charged supercell's images", "known_error": "In our tests on 43 lines of metals it missed the measured shifts by 0.3 eV on average, and Pd's and Pt's in intermetallics were about 0.6 too high."}, "notes": ["The reference is counted from its valence band's top, so the shift is higher than it would be from its Fermi level, by up to its gap. The reference's hole is corrected for its periodic images, and that is subtracted with it.", "A positive shift is a higher binding energy than the reference's. The initial-state part is from the level's depth in the ground state, and the screening part is positive where the hole is screened less well than in the reference. Satellites, vibrations and surfaces are left out.", "The level's depth is from the crystal's own cell, and the screening part from two runs of the supercell with the same settings, with the hole and without. There the hole's atom is a species of its own, and the others may have softer PAW files.", "The reference was calculated at its measured structure."], "values": {"binding_energy_from_the_fermi_level_eV": 98.56, "binding_energy_shift_eV": -0.23, "initial_state_part_eV": 0.15, "screening_part_eV": -0.39, "counted_from": "the Fermi level", "reference_counted_from": "the valence band's top"}, "structure": {"cell": {"a": 4.287, "b": 10.561, "c": 3.84}, "sites": [["Y", "4c", 0, 0.1404, 0.25], ["Si", "4c", 0, 0.4244, 0.25]], "relaxed_in": "r²SCAN", "starting_structure": "a calculated one from the Materials Project"}, "ground_state": {"method": "r²SCAN", "program": "our DFT code", "energy_above_hull_meV_per_atom": 0, "magnetic_order": "none"}, "run_times": {"this_property": ["Our DFT code, r²SCAN DFPT permittivity and Born charges with their ground state (2 atoms, 9×9×9 k-mesh, 9×9×9 k-mesh for the density and further k-points of its own for the field's response): 3 s on 4 vCPUs (AMD EPYC).", "pydefect, image-charge correction: 2 s on 4 vCPUs (AMD EPYC).", "Its runs, timed or not, include those on its reference."]}}